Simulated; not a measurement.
{"formula": "Y2Ir2O7", "space_group": "Fd-3m", "property": "phonon-limited electrical resistivity", "method": {"name": "An attempt at harmonic phonons and their coupling to each spin's electrons by linear response in PBEsol, without spin–orbit coupling", "program": "dft", "known_error": "It leaves out magnons and disorder of the spins, and in our tests it gave 0.24 to 0.79 times the measured resistivities of seven magnets that are ordered at 300 K, and Fe's current a polarisation of 21%, against 77% measured in a film (arXiv:2412.20531)."}, "notes": ["It's in PBEsol since the DFT code's linear response in r²SCAN doesn't take magnets.", "The remaining notes are on the crystal's structure and ground state.", "Without a U, r²SCAN can turn an insulating oxide or halide with moments into a metal.", "The magnetic orders were compared without spin–orbit coupling, which is strong on Ir, and can change which is lowest.", "r²SCAN can give a metal moments that are too large, or that the real one lacks, and can choose the wrong order."], "caution": "The crystal's structure or ground state is in some doubt; see the notes after the results.", "structure": {"origin_choice": 2, "cell": {"a": 10.164}, "sites": [["Y", "16c", 0, 0, 0], ["Ir", "16d", 0.5, 0.5, 0.5], ["O", "8a", 0.125, 0.125, 0.125], ["O", "48f", 0.4128, 0.125, 0.125]], "relaxed_in": "r²SCAN", "starting_structure": "a calculated one from the Materials Project"}, "values": {"resistivity_300K_microohm_cm": null}, "measured": ["The measured Néel temperature is about 155 K, by magnetometry, on a polycrystal (Shapiro et al., arXiv:1201.5419, 2012)."], "ground_state": {"method": "r²SCAN", "program": "dft", "energy_above_hull_meV_per_atom": 0, "magnetic_order": "ferromagnetic"}, "notes_on_the_results": {"notes": ["No value is given. PBEsol loses its moments, so the response would be of another state than the ground state's. Either state may be the real one.", "The remaining notes are on the crystal's structure and ground state.", "The Ir ions lie on a symmetry axis and, by a rough count from the net moment, may have their d level partly filled, and no run started from a Jahn–Teller distortion that alternates from ion to ion. So r²SCAN could have missed a gap that needs such a distortion, or an order of the orbitals or charges.", "Spin–orbit coupling takes the ground state's density of states at the Fermi level from 0.25 to 0.39 per eV per atom.", "Spin–orbit coupling takes the ground state's largest spin moment from 0.50 to 0.26 μB."]}, "run_times": {"this_property": ["PBEsol single point, 3 runs (22 atoms): from 11 s (7×7×7 k-mesh) to 30 s (7×7×7 k-mesh, spin-polarised) on 4 vCPUs (AMD EPYC), summing to 59 s.", "PBEsol relaxation (22 atoms, 6×6×6 k-mesh, 5 steps): 8 s on 16 vCPUs (AMD EPYC).", "Together these used 6.1 vCPU-minutes."]}}